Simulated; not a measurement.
{"formula": "K2P3", "space_group": "Fmmm", "property": "large polarons", "method": {"name": "r²SCAN+rVV10, by Fröhlich's model and Feynman's solution of it, from the band masses, the Born charges and the vibrations at Γ, with the response to a field in r²SCAN", "program": "dft", "known_error": "In our tests on six simple semiconductors and halides, the electrons' coupling lay within 20% of the value that follows from measurements in five (listed by Devreese, arXiv:cond-mat/0004497) and was half of it in CuCl (whose measured phonon we took from memory), and holes, edges of d or f bands and compounds of Pb, Bi or Po weren't tested."}, "notes": ["Masses are in electron masses, at the polar phonons' energy from each band edge, and α is the Fröhlich coupling. The model leaves out short-range forces, which can trap a carrier whatever its α.", "Here k is in the reciprocal vectors of the cell that is given."], "caution": "Some of these results are doubtful; see the notes after them.", "structure": {"cell": {"a": 8.528, "b": 9.277, "c": 14.135}, "sites": [["K", "8f", 0.25, 0.25, 0.25], ["K", "8h", 0, 0.2275, 0], ["P", "8i", 0, 0, 0.3466], ["P", "16n", 0.2184, 0, 0.4238]], "relaxed_in": "r²SCAN+rVV10", "starting_structure": "a calculated one from the Materials Project"}, "values": {"electron_frohlich_coupling": 1.63, "electron_polaron_binding_meV": 36, "electron_polaron_mass_m_e": 0.84, "hole_frohlich_coupling": 1.68, "hole_polaron_binding_meV": 37, "hole_polaron_mass_m_e": 0.98, "mean_longitudinal_polar_phonon_meV": 22}, "ground_state": {"method": "r²SCAN+rVV10", "program": "dft", "energy_above_hull_meV_per_atom": 0, "magnetic_order": "none"}, "notes_on_the_results": {"notes": ["ε∞ is 4.68 and ε₀ is 7.27, and 1/ε∞ − 1/ε₀, as a mean over directions, is 0.0771. The longitudinal polar modes that screen most lie between 16 and 26 meV.", "Electrons, at the zone-boundary point k = (0, 1, 0): the conductivity mass is 0.57, and α uses ⟨√m⟩² = 0.68. Summed over the polar modes, α is 1.63, and with a mean phonon of 22 meV the length √(ħ/2mω) is 16.0 Å. The polaron is bound by 36.0 meV, and its mass is 0.84. With the band's anisotropy, the coupling is taken to add to the polaron's mass as α = 1.99 would in a round band. By direction and band, the masses run from about 0.27 to 1.3 or more, so one mass stands for them only roughly.", "Holes, at the zone-boundary point k = (0, 1, 0): the conductivity mass is 0.69, and α uses ⟨√m⟩² = 0.75. Summed over the polar modes, α is 1.68, and with a mean phonon of 22 meV the length √(ħ/2mω) is 15.4 Å. The polaron is bound by 36.9 meV, and its mass is 0.98. With the band's anisotropy, the coupling is taken to add to the polaron's mass as α = 1.88 would in a round band. By direction and band, the masses run from about 0.44 to 1.8 or more, so one mass stands for them only roughly.", "With so narrow a calculated gap, ε∞ and a light band's mass can be far off, and the polarons' values with them.", "The remaining notes are on the crystal's structure and ground state.", "At its size, the gap in r²SCAN+rVV10 is typically 20 to 40% too narrow, by our tests, and can be under half the real one."]}, "run_times": {"this_property": ["r²SCAN+rVV10 finite-difference Γ-point phonons with their ground state (10 atoms, 75 k-points): 46 s on 16 vCPUs (Intel Xeon).", "r²SCAN DFPT permittivity and Born charges with their ground state (10 atoms, 75 k-points, further k-points of its own for the field's response): 20 s on 16 vCPUs (AMD EPYC).", "r²SCAN+rVV10 single point with band energies (10 atoms, 75 k-points, bands at 56 k-points): 9 s on 16 vCPUs (Intel Xeon).", "r²SCAN+rVV10 single point with band energies, 3 runs (10 atoms, 75 k-points): from 7 s (bands at 5 k-points) to 7 s (bands at 7 k-points) on 4 vCPUs (Intel Xeon), summing to 21 s.", "Together these used 21 vCPU-minutes."]}}